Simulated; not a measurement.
{"formula": "Ho3NSe3", "space_group": "C2/c", "property": "band gap", "method": {"name": "HSE06, without phonons or spin–orbit coupling", "program": "our DFT code", "known_error": "In our tests on six semiconductors with 4f electrons in the core, HSE06's gap was narrower than the measured one, mostly an edge of absorption, by 0.35 eV on average and by up to 0.6."}, "notes": ["Real 4f levels can lie within the gap, and absorb light below it.", "The remaining notes are on the crystal's structure and ground state.", "Ho is calculated as trivalent, with its 4f electrons held in the core, so their moment and levels are left out. Its PAW file is pslibrary's, regenerated with an added f projector that was set by agreement with VASP."], "caution": "The crystal's structure or ground state is in some doubt; see the notes after the results.", "structure": {"cell": {"a": 11.512, "b": 10.091, "c": 12.498, "beta": 112.93}, "sites": [["Ho", "8f", 0.0747, 0.1378, 0.1229], ["Ho", "8f", 0.1809, 0.159, 0.8828], ["Ho", "8f", 0.1807, 0.428, 0.3871], ["N", "8f", 0.2426, 0.1328, 0.0761], ["Se", "8f", 0.0722, 0.1451, 0.627], ["Se", "8f", 0.0802, 0.414, 0.1409], ["Se", "8f", 0.1739, 0.1327, 0.3721]], "relaxed_in": "r²SCAN", "starting_structure": "a calculated one from the Materials Project"}, "values": {"band_gap_eV": 2.34, "gap_type": "direct", "valence_top_at": "Γ", "conduction_bottom_at": "Γ", "least_direct_gap_eV": 2.34}, "ground_state": {"method": "r²SCAN", "program": "our DFT code", "energy_above_hull_meV_per_atom": 0, "band_gap_eV": 1.92, "magnetic_order_without_4f_moments": "none"}, "notes_on_the_results": {"notes": ["The remaining notes are on the crystal's structure and ground state.", "Learned potentials relaxed some other structures of this formula and put them higher, and DFT didn't calculate them, so one may still be lower."]}, "run_times": {"this_property": ["Our DFT code, HSE06 single point with band energies (28 atoms, 18 k-points, bands at 3 k-points): 6.1 min on 32 vCPUs (AMD EPYC)."]}}